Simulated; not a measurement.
{"formula": "BaSn(AsO4)2", "space_group": "P-3", "property": "refractive index and optical absorption", "method": {"name": "r²SCAN by independent particles, moved to HSE06's gap, without excitons, local fields, phonons or spin–orbit coupling", "program": "dft", "known_error": "In our tests on 54 crystals with direct gaps over 1.2 eV, it missed the refractive index measured below the gap by 3% on average, while Abbe numbers were about a quarter too high, and absorption near the edge was often only half the measured."}, "notes": ["The remaining notes are on the crystal's structure and ground state.", "The gap in r²SCAN is typically 20 to 30% too narrow, by our tests."], "caution": "The crystal's structure or ground state is in some doubt; see the notes after the results.", "structure": {"cell": {"a": 5.073, "c": 7.927}, "sites": [["Ba", "1a", 0, 0, 0], ["Sn", "1b", 0, 0, 0.5], ["As", "2d", "1/3", "2/3", 0.274], ["O", "2d", "1/3", "2/3", 0.0647], ["O", "6g", 0.0359, 0.3307, 0.3392]], "relaxed_in": "r²SCAN", "starting_structure": "a calculated one from the Alexandria database"}, "values": {"refractive_index_at_long_wavelengths": 1.75, "electronic_permittivity": 3.08, "refractive_index_at_589_nm": 1.78, "refractive_index_at_589_nm_by_polarisation": {"across c": 1.77, "along c": 1.79}, "birefringence_at_long_wavelengths": 0.014, "birefringence_at_589_nm": 0.015, "abbe_number": 48, "onset_of_direct_absorption_at_1_per_μm_eV": 5.6, "onset_above_band_gap_eV": 0.82, "onset_of_direct_absorption_at_10_per_μm_eV": 6.07, "direct_absorption_at_589_nm_per_μm": 0, "efficiency_of_an_ideal_solar_cell_0.5_μm_thick_by_direct_absorption_percent": 0.0}, "ground_state": {"method": "r²SCAN", "program": "dft", "energy_above_hull_meV_per_atom": 14, "magnetic_order": "none"}, "notes_on_the_results": {"notes": ["Every transition is moved up by 1.16 eV, which makes the least direct gap 5.01 eV, as in HSE06. The band gap in HSE06 is 4.79 eV, and without phonons nothing is absorbed between the two.", "The transition across r²SCAN's least direct gap, at Γ, is weak: its Kane energy 2|p|²/m is 0.45 eV, as a mean over polarisations (0.68 across c and 0.00 along c). That is summed over the 2 transitions within about 0.03 eV of the lowest. The first transition at that point whose mean Kane energy is 1 eV or more lies 0.72 eV higher.", "Direct absorption that is under 1 per μm, but can still matter in a thick piece, begins at the least direct gap of 5.01 eV.", "Some polarisation reaches 1 per μm at 5.13 eV, and at 5.66 eV all of them do, a spread of 0.53 eV. By axis, it is first reached at 5.13 eV across c and 5.66 eV along c. In between, the strongest absorption falls back to 1.1 per μm, at 5.66 eV.", "Up to 12 eV, the mean ε₂, smoothed by 0.1 eV, has peaks of 2.1 at 7.5 eV, 3.3 at 8.9 eV and 3.1 at 10.1 eV.", "The onsets share the error of HSE06's gap. In our tests on crystals other than halides to which it gave 4 to 6 eV, HSE06 missed 14 measured band gaps by 0.4 eV on average, nearly always too narrow, and 28 edges of absorption by as much, either way.", "The remaining notes are on the crystal's structure and ground state.", "The crystal lies 14 meV per atom above another structure of this formula, one from OQMD in space group C2/m."]}, "run_times": {"this_property": ["HSE06 single point with band energies (12 atoms, 36 k-points, bands at 3 k-points): 13 s on 16 vCPUs (AMD EPYC).", "r²SCAN single point with independent-particle optics (12 atoms, 150 k-points, 75-point k-mesh for the optics, 94 bands, k·p interpolation between the k-points): 23 s on 4 vCPUs (AMD EPYC).", "r²SCAN single point with independent-particle optics (12 atoms, 150 k-points, 1 k-point for the optics, 27 empty bands): 18 s on 4 vCPUs (AMD EPYC).", "Together these used 6.2 vCPU-minutes."]}}